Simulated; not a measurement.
{"formula": "K3Gd(BH4)6", "space_group": "P2_1/c", "property": "orbital make-up of the electronic states", "method": {"name": "r²SCAN, with Löwdin's projections of the states", "program": "our DFT code", "known_error": "In our tests on 61 crystals, our DFT code and VASP agreed within 0.05 eV on a centre and 1 point on a share nine times in ten, but another choice of orbitals often changes a share by 10 to 60% of itself, and typically moves a centre by 0.1 eV, or by 0.3 for an early metal's d and 0.7 for a metal's p."}, "notes": ["Our DFT code projects the states on free atoms' orbitals, made orthogonal by Löwdin's method, and our own script averages over energy, so counts and shares are approximate.", "A shell's centre is the mean energy of the middle 80% of its filled states, over all its element's atoms, and its marks are the means around their 10% and 90% points. Its count includes its share of the bonds, so a formally empty shell has one too.", "r²SCAN puts Gd's filled 4f states about 3 eV too high, and its empty ones too low.", "Energies are from the valence-band top, and states are counted down to −12 eV, or −17 for K 3p, Gd 5d and B 2p. A shell may have gaps between its marks, so its centre is a mean and needn't be a level. Weight in a distant band can pull a mark far out, and the centre too.", "The shares of the highest filled and the lowest empty state are means over any states that are degenerate with them. Those within 0.3 eV can differ, since a flatter band nearby can outweigh that state.", "The rest of the states lies in shells that aren't named, such as most elements' outer s, or in no orbital, as between the atoms. Most metals' empty p shells aren't projected on, so their neighbours' counts and shares take in part of that weight.", "The d shell of Gd is wide enough to take in part of the neighbours' states, so its weight in the filled states can be too high.", "These states are calculated without spin–orbit coupling, which would split Gd 4f.", "The remaining notes are on the crystal's structure and ground state.", "The gap in r²SCAN is typically 20 to 30% too narrow, by our tests.", "r²SCAN can choose the wrong magnetic order, or give one to a crystal that really has none."], "caution": "The crystal's structure or ground state is in some doubt; see the notes after the results.", "structure": {"cell": {"a": 7.705, "b": 8.181, "c": 13.704, "beta": 123.99}, "sites": [["K", "2a", 0, 0, 0], ["K", "4e", 0.2493, -0.0754, 0.7627], ["Gd", "2d", 0.5, 0, 0.5], ["B", "4e", 0.1361, 0.6729, 0.9332], ["B", "4e", 0.2722, 0.2065, 0.9395], ["B", "4e", 0.4015, 0.5277, 0.7693], ["H", "4e", 0.0023, 0.7349, 0.8405], ["H", "4e", 0.0835, 0.2828, 0.3871], ["H", "4e", 0.1454, 0.5256, 0.9179], ["H", "4e", 0.2846, 0.5712, 0.7993], ["H", "4e", 0.1019, 0.688, 0.0089], ["H", "4e", 0.3065, 0.7361, 0.9672], ["H", "4e", 0.3309, 0.0654, 0.9596], ["H", "4e", 0.3536, 0.2236, 0.535], ["H", "4e", 0.328, 0.2294, 0.3801], ["H", "4e", 0.4324, 0.6416, 0.7241], ["H", "4e", 0.3267, 0.0902, 0.2056], ["H", "4e", 0.5706, 0.4852, 0.8573]], "relaxed_in": "r²SCAN", "starting_structure": "a calculated one from the Materials Project"}, "values": {"filled_shells": {"K 3p": {"electrons_per_atom": 6.0, "centre_eV": -11.24, "lower_mark_eV": -11.4, "upper_mark_eV": -10.9}, "Gd 5d": {"electrons_per_atom": 1.5, "centre_eV": -2.42, "lower_mark_eV": -6.3, "upper_mark_eV": -0.9}, "Gd 4f": {"electrons_per_atom": 7.1, "centre_eV": -2.83, "lower_mark_eV": -2.9, "upper_mark_eV": -2.7}, "B 2p": {"electrons_per_atom": 2.8, "centre_eV": -1.06, "lower_mark_eV": -2.0, "upper_mark_eV": -0.3}, "H 1s": {"electrons_per_atom": 1.0, "centre_eV": -2.26, "lower_mark_eV": -6.5, "upper_mark_eV": -0.3}}, "shares_within_0.3_eV_of_the_valence_band_top_percent": {"H 1s": 49, "B 2p": 48, "Gd 4f": 1, "the rest": 1}, "shares_within_0.3_eV_of_the_conduction_band_bottom_percent": {"Gd 4f": 98, "B 2p": 1, "H 1s": 1, "the rest": 1}, "shares_of_the_highest_filled_state_percent": {"H 1s": 50, "B 2p": 48, "Gd 4f": 2, "the rest": 1}, "shares_of_the_lowest_empty_state_percent": {"Gd 4f": 99, "the rest": 1}, "other_spins_edge_below_the_valence_band_top_eV": 0.1, "other_spins_edge_above_the_conduction_band_bottom_eV": 1.05, "top_and_bottom_have_opposite_spins": true}, "ground_state": {"method": "r²SCAN", "program": "our DFT code", "energy_above_hull_meV_per_atom": 5, "magnetic_order": "ferromagnetic", "kind_of_order_is_decided_in_this_method": false}, "notes_on_the_results": {"notes": ["The highest energy at which K 3p holds most of the states is −10.93 eV, and the next band begins 3.55 eV above that.", "The remaining notes are on the crystal's structure and ground state.", "The crystal's relaxation moved far from the starting structure.", "The magnetic order is undecided, since the lowest states are too close to rank with confidence. The spins lie 7.7 Å or more apart and hardly couple, so they would be paramagnetic at all but the lowest temperatures."]}, "run_times": {"this_property": ["Our DFT code, r²SCAN single point with density of states (68 atoms, 36 k-points, 280-point k-mesh for the density of states, spin-polarised): 3.3 min on 16 vCPUs (AMD EPYC)."]}}